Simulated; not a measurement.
{"formula": "Ta2CAs", "space_group": "R3m", "property": "Bader charges", "method": {"name": "r²SCAN, with Bader's analysis of the density", "program": "our DFT code", "known_error": "In our tests on over 100 crystals, our DFT code's and VASP's mean charges of an element differed by 0.01 e in the median, and by about 0.3 e at most, in perchlorates, where our DFT code's match a calculation with all the electrons."}, "notes": ["Sites are numbered by element in the order of the structure's list, and are given only where an element's atoms differ by 0.05 e or more.", "A Bader charge is not an oxidation state: in a salt it's usually smaller, and in an alloy it also counts how the atoms share the space.", "Our own script averages the atoms' charges, and gives any maximum of the density on a bond between two like atoms of a non-metal or metalloid to those atoms.", "Electrons between the atoms, as in an electride, count as an atom's unless the density has a maximum there.", "The values leave out spin–orbit coupling."], "caution": "The crystal's structure or ground state is in some doubt; see the notes after the results.", "structure": {"cell": {"a": 3.289, "c": 18.085}, "sites": [["Ta", "3a", 0, 0, 0], ["Ta", "3a", 0, 0, 0.2052], ["C", "3a", 0, 0, 0.6008], ["As", "3a", 0, 0, 0.7694]], "relaxed_in": "r²SCAN", "starting_structure": "a calculated one from the Alexandria database"}, "values": {"mean_charges_e": {"Ta": 1.58, "C": -1.99, "As": -1.17}, "charges_of_unlike_sites_e": {"Ta1": 1.52, "Ta2": 1.64}, "mean_basin_volumes_Å3": {"Ta": 12.7, "C": 11.6, "As": 19.5}}, "ground_state": {"method": "r²SCAN", "program": "our DFT code", "energy_above_hull_meV_per_atom": 64, "magnetic_order": "none"}, "notes_on_the_results": {"notes": ["The remaining notes are on the crystal's structure and ground state.", "The crystal lies 64 meV per atom above another structure of this formula, one built by analogy with a form of Nb₂CAs, in space group P6_3/mmc."]}, "run_times": {"this_property": ["Our DFT code, r²SCAN single point with Bader charges (4 atoms, 4,000 k-points): 30 s on 4 vCPUs (AMD EPYC)."]}}